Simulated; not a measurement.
{"formula": "Nb4GeC2N", "space_group": "P-6m2", "property": "optical response and colour of a metal", "method": {"name": "r²SCAN", "program": "dft", "known_error": "In our tests on 21 metals, its reflectance near 633 nm missed the measured one by 4 percentage points in the median, but by 19 to 28 in copper, TiN and AuAl₂, and in an earlier test by 38 in VN."}, "notes": ["The spectrum is that of independent particles, without local fields or spin–orbit coupling. The free electrons' damping isn't calculated, but taken as 0.1 eV. The transitions between bands are smeared by 0.1 eV, and their lifetimes, which would smooth peaks and dips, are left out.", "A reflectance is a flat surface's at normal incidence, and the colour is that of its mirror reflection in daylight. They and ε are means over polarisations. The film is free-standing and has that mean ε, and the sunlight is AM1.5G. The sphere is far smaller than the wavelength, and a value for a range is a mean over photon energy.", "The lowest plasmon is taken as the first energy at which ε₁ rises through zero with an ε₂ under 2, or under 5 if that zero is sharp. The strongest peak of energy loss can lie far higher. Over 8 eV ε₁ often grazes zero, so the plasmon can be many eV wide, and another zero could have counted. Its energy hasn't been tested against measurement."], "structure": {"cell": {"a": 3.173, "c": 11.752}, "sites": [["Nb", "2g", 0, 0, 0.3778], ["Nb", "2h", "1/3", "2/3", 0.1772], ["Ge", "1a", 0, 0, 0], ["C", "2i", "2/3", "1/3", 0.2749], ["N", "1d", "1/3", "2/3", 0.5]], "relaxed_in": "r²SCAN", "starting_structure": "a calculated one from the Open Quantum Materials Database"}, "values": {"unscreened_plasma_energy_of_free_electrons_eV": 5.17, "least_unscreened_plasma_energy_over_polarisations_eV": 3.63, "polarisation_of_plasmon_and_onset": "across c", "lowest_plasmon_eV": 22.32, "interband_onset_eV": null, "reflectance_percent": {"450 nm": 50, "550 nm": 52, "633 nm": 54, "650 nm": 54}, "permittivity_at_633_nm": {"ε1": 0.28, "ε2": 21}, "interband_ε2": {"0.5 eV": 72, "0.75 eV": 46, "1 eV": 44, "1.25 eV": 25, "1.5 eV": 19, "2 eV": 20, "3 eV": 14, "5 eV": 10}, "colour_CIELAB": {"L*": 77, "a*": 0, "b*": 2, "C*": 2}, "sunlight_absorbed_by_an_opaque_piece_percent": 40, "daylight_through_a_10_nm_film_percent": 24, "width_of_hyperbolic_range_eV": 0.0, "absorption_of_a_small_sphere_in_water_um2_per_um3": {"400 to 700 nm": 15, "700 to 1350 nm": 5.8}, "mean_interband_ε2_from_800_to_2500_nm": 39}, "ground_state": {"method": "r²SCAN", "program": "dft", "energy_above_hull_meV_per_atom": 65, "magnetic_order": "none"}, "notes_on_the_results": {"notes": ["The free electrons' plasma energy is 5.17 eV (5.8 across c and 3.6 along c). The plasmon is given for light polarised across c, where the crystal conducts best. That polarisation's ε₁ first rises through zero at 1.69 eV, but with an ε₂ of 17 that is too damped to count as a plasmon. The lowest zero that is sharp, or has little loss, is the plasmon at 22.32 eV.", "For light polarised across c, the ε₂ of the transitions between bands is already over 1 at 0.3 eV, the lowest energy that is looked at, so no onset is given. A clear window, in which it stays under 1 just above the plasmon, is looked for only where the plasmon lies under 5 eV.", "At 633 nm, by axis, ε is 2.2 + 20i across c and −3.5 + 21i along c. Depending on the polarisation, it reflects 52% across c and 58% along c, a contrast of 6 points.", "The absorption of a small sphere of it in water has no strong, clear peak between 0.5 and 5 eV, but rises to 40 μm² per μm³ by 5 eV. The sphere's plasmon needs ε₁ near −3.5 and a small ε₂.", "From 3.78 eV to 4.34 eV, ε₁ is negative for one polarisation and positive for another, and that is the widest of several such stretches. But to count as hyperbolic it has to be larger in size than ε₂ in both, and no such range is 0.05 eV wide. Within that stretch it comes nearest at 4.05 eV, where ε is 3.0 + 11i across c and −2.9 + 11i along c."]}, "run_times": {"this_property": ["r²SCAN single point with independent-particle optics (8 atoms, 784 k-points, 94 bands, k·p interpolation between the k-points): 75 s on 4 vCPUs (AMD EPYC)."]}}